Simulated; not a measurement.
{"film": "amorphous In–Ga–Zn oxide (In:Ga:Zn = 1:1:2)", "defect": "one H in an oxygen vacancy", "series": "Single H atoms in oxygen vacancies in amorphous In–Ga–Zn oxide (In:Ga:Zn = 1:1:2), from site to site", "method": "Plane-wave PAW DFT in our DFT code, at the one k-point (¼, ¼, ¼) and at the film's own fixed lattice. r²SCAN found the structures, with the middle of a smooth cutoff at 330 eV in the searches and then at 540 eV. HSE06, DD-PBE0 and HISS are single points at those structures, at 510 eV. DD-PBE0 has 1/ε∞ = 0.28 of exact exchange, by the film's calculated ε∞, and HISS is a double range-separated hybrid. An even number of electrons was relaxed without spin, and then tested for a lower magnetic state in r²SCAN, but in the hybrids only at saddles with a narrow gap. \"HSE06, relaxed\" is no single point, but has each structure converged again in HSE06. At each charge DFT relaxed starting structures about the site, and for a full shell that stayed there a learned potential proposed more. The lowest form at the site was taken, which needn't be the lowest in the cell. Where hops were searched, it then settled, step by step, into any lower minimum that it reaches with its electrons kept, either over less than 0.2 eV or, if that minimum is no hop away, by a way no higher than its lowest hop. Values are for the settled form unless they say otherwise. Only forms with the H on metal were searched, and a hydroxyl beside trapped electrons may lie lower. Further electrons count as the defect's if a metal within 4.2 Å of the H has a good share of them, so their trap may be a new bond beside it. Some starts at −1 moved metals or an O by 1 to 3 Å to make room for one, and how fast such a form arises is unknown. The learned potential followed up only the first round of those starts, and only where that gave a new or lower form. A formation energy has the Fermi level at the conduction edge, counts O from ½O₂ and H from ½H₂ at rest, and has Kumagai and Oba's correction for a charge's images. A level (q/q′) is the Fermi level at which those charges tie. Levels are counted from the same method's conduction edge in the perfect cell, with its atoms at rest, so a negative one is in the gap and a positive one in the band. That edge is at Γ, from a 2×2×2 mesh. Electrons that spread over more than a quarter of the atoms are the band's, and give no value. Atoms' shares and charges, lengths and harmonic wavenumbers are r²SCAN's. A free energy adds the ideal gas and three modes for each atom that comes or goes, and no other change in the film's vibrations or edges. To see whether the glass itself had relaxed, each full shell's form was undone, with any missing O put back in the best of up to 25 holes. A form one hop away wasn't, and may include such a gain. It's the end of one of the lowest few hops, and others may end lower. In, Ga and Zn count as bonded to O within 2.65, 2.35 and 2.5 Å, and to H within 2.45, 2.2 and 2.25. A bond to O is broken or made if it passes that by 0.15 Å on both sides. Coordinates are in Å from the O, the vacant site, the H or the middle of two H.", "film's_making": "The film is modelled by 8 cubic, periodic and stoichiometric cells of 162 atoms, with no surface and no hydrogen of their own. A learned potential cooled each from a melt, at 30 K/ps from 1,900 to 700 K, at no pressure. Most compositions were cooled more slowly, but those like this one then tend to crystallise. r²SCAN relaxed the cells to zero pressure, though a cube keeps a shear stress of about 1 GPa, and aged them: it put a vacancy (neutral, and +2) or a proton at each O, or a hydride beside each metal atom, relaxed, undid that and relaxed again, and kept any form that was over 0.04 eV lower with no O–O or metal–metal bond. A wider search can still find lower ones. A sputtered or ALD film isn't made so, and its structure may differ.", "known_errors": "At 34 sites r²SCAN's search was repeated with twice the effort and another seed. Of their 60 forms, 49 kept their energy within 0.05 eV. Seven came out lower, by up to 0.4 eV (about 30% of r²SCAN's gap), and four higher, by up to 0.75. Forms in five compositions were relaxed again in cells eight times as large, in r²SCAN at the lower cutoff and with no new search. Some bare vacancies then gave their electrons to the band, and fell by 0.4 to 1.5 eV (30% of r²SCAN's gap or more), so the small cell can hold forms that a film wouldn't. They were all three neutral ones whose filled level lay within 0.3 eV of the conduction edge, three of 13 from there to 0.7, and seven of nine at +1 within 0.6, but none of 13 deeper forms. With electrons kept at the defect, 39 levels moved by 0.05 eV (root mean square; 4% of that gap), and 81 formation energies by 0.06, but 20 others, in which more than five atoms move over 0.5 Å, by 0.18 (15%). At the same structures, 16 r²SCAN levels differed in VASP by 0.04 eV, and 40 formation energies by 0.07 (root mean squares; 3 and 5% of the gap). From each method's conduction edge, 29 levels lay on average 0.57 eV higher in r²SCAN than in the RPA with G₀W₀'s edge, and 0.40 higher in HSE06 (19 and 14% of G₀W₀'s gap). DD-PBE0's and HISS's differed from the RPA's by 2 and 5% of it (root mean squares), though their gaps are 17% wider. Those tests were made before starts that rearrange the film were added at −1. With about twice the starts, that form's energy then stayed within 0.05 eV at 11 of 16 sites, fell at two, by up to 0.7 eV (about half of r²SCAN's gap), and rose at three, by up to 0.5. In cells eight times as large, 20 forms with two electrons trapped beside one H were relaxed again too. Five of the nine whose filled level lay over r²SCAN's conduction edge or within 0.3 eV of it gave them to the band, but none of 11 deeper ones. With their electrons kept, their levels moved by 0.05 eV (root mean square; 3% of r²SCAN's gap). ", "lab_check": "We found no measured thermodynamic level or formation energy of this defect in an amorphous film, so those and their trends with composition are unchecked. In crystalline ZnO, r²SCAN makes H on an O site a shallow donor, as is observed. Five of hydrogen's harmonic wavenumbers in crystalline ZnO and In₂O₃ were 5.3% from measured ones in r²SCAN (root mean square, with the stretches' anharmonicity taken out), which just misses our bar of 5%. This defect's two were 8% low and 5% high. HSE06's gap of amorphous InGaZnO₄ is 21% under measured ones, and DD-PBE0's and HISS's are 8 to 9% over.", "cell": {"atoms": "In18 Ga18 Zn36 O90", "side_Å": 12.81, "film's_density_g/cm³": 5.67}, "site": "cell 1, site 73 (In2Zn2), an O that was chosen at random, apart from its cell's others", "that_O_in_the_perfect_film": {"its_metals_(and_how_many_O_each_has)": "In at 2.04 Å (5 O), Zn at 2.07 Å (4 O), Zn at 2.10 Å (4 O), In at 2.17 Å (5 O)", "Bader_charge_e": -1.29, "electron's_potential_energy_over_the_mean_at_O_eV": -0.17, "atoms_within_3.5_Å_xyz": "O 0.00 0.00 0.00; In -1.14 -0.80 -1.50; Zn -0.41 -1.07 1.73; Zn 2.02 -0.26 0.54; In -0.22 2.03 0.72; O -0.76 0.74 2.49; O 1.31 -1.92 1.46; O -0.06 2.67 -1.36; O 2.42 1.57 1.16; O 0.09 -2.64 -1.91; O -0.26 -0.09 -3.26; O -2.26 -1.55 1.96; O 3.24 -0.29 -0.91; O -2.59 0.79 -2.11; Zn 0.29 1.81 -2.98"}, "cell's_gap_eV": {"r²SCAN": 1.35, "HSE06": 2.51, "DD-PBE0": 3.5, "HISS": 3.42, "HSE06, relaxed": 2.56}, "calculated_static_permittivity_in_the_correction": 11.5, "charges": [{"charge": "+1", "starting_structures": "28", "hydrogen_is": "H on metal", "hydrogen": [{"nearest_O_Å": 2.517, "its_metals": "In at 1.72 Å (4 O)", "Bader_charge_e": -0.34}], "from_the_chosen_site_Å": 0.37, "film's_change": {"furthest_move": "Zn by 1.21 Å", "move_over_0.5_Å": "4 Zn, 2 O and 1 In", "bonds_broken": "3 Zn–O", "bonds_made": "1 Ga–O and 6 Zn–O"}, "atoms_within_3.5_Å_xyz": "H 0.00 0.00 0.00; In -0.78 -0.55 -1.43; O -0.34 1.25 2.16; O 1.55 -1.68 1.37; Zn 2.52 -0.01 0.94; Zn -0.31 -2.04 1.85; In 0.31 2.69 0.76; O -2.03 -1.34 1.91; O 0.28 2.82 -1.38; O 0.44 -2.44 -1.98; Zn -2.11 0.59 2.36; O 0.04 0.10 -3.26; O -2.25 1.11 -2.11; O -2.42 -1.80 -1.46; O 2.51 1.98 1.10", "H's_wavenumbers_cm⁻¹": [1781, 521, 414], "formation_energy_eV": {"r²SCAN": 2.88, "HSE06": 2.98, "DD-PBE0": 3.45, "HISS": 3.77, "HSE06, relaxed": 3.03}, "of_which_the_images'_correction_in_r²SCAN_eV": 0.1, "a_lower_form_one_hop_away": {"hop": "from H on metal to a hydroxyl", "barrier_in_r²SCAN_eV": 0.6, "formation_energy_eV": {"r²SCAN": 2.64, "HSE06": 2.68, "DD-PBE0": 3.16, "HISS": 3.55, "HSE06, relaxed": 2.72}}, "to_add_for_a_free_energy_eV": {"note": "Those two gases can't be in equilibrium together. In H₂, water sets a far lower potential for O, which wasn't calculated."}}, {"charge": "0", "starting_structures": "11, of which 4 gave electrons to the conduction band", "hydrogen_is": "H on metal", "hydrogen": [{"nearest_O_Å": 2.653, "its_metals": "Zn at 1.77 Å (3 O), In at 1.93 Å (4 O)", "Bader_charge_e": -0.46}], "trapped_electrons": {"of_the_highest_filled_level": "In with 4 O has 31% (and gains 0.55 e), Zn with 3 O has 6% (and gains 0.06 e)", "closest_of_those_metals": "In–Zn at 3.23 Å, against 3.32 in the perfect film"}, "from_the_chosen_site_Å": 0.74, "film's_change": {"furthest_move": "O by 0.83 Å", "move_over_0.5_Å": "1 O", "bonds_broken": "1 Zn–O", "bonds_made": "1 In–O"}, "trapped_electrons'_Kohn–Sham_level_eV": {"r²SCAN": -0.37, "HSE06": -1.0, "DD-PBE0": -1.9, "HISS": -1.58, "HSE06, relaxed": -1.04}, "formation_energy_eV": {"r²SCAN": 4.04, "HSE06": 3.87, "DD-PBE0": 3.91, "HISS": 4.15, "HSE06, relaxed": 3.87}}, {"charge": "−1", "starting_structures": "71, of which 40 gave electrons to the conduction band, 3 went to another place or bonding and 3 trapped their charge elsewhere in the film", "hydrogen_is": "H on metal", "hydrogen": [{"nearest_O_Å": 2.422, "its_metals": "In at 1.81 Å (5 O), Zn at 1.94 Å (3 O)", "Bader_charge_e": -0.42}], "trapped_electrons": {"of_the_highest_filled_level": "In with 4 O has 26% (and gains 0.84 e), Zn with 3 O has 15% (and gains 0.29 e)", "closest_of_those_metals": "In–Zn at 2.60 Å, against 3.32 in the perfect film"}, "from_the_chosen_site_Å": 1.74, "film's_change": {"furthest_move": "Zn by 1.10 Å", "move_over_0.5_Å": "3 Zn, 4 O and 2 In", "bonds_broken": "4 Zn–O", "bonds_made": "2 In–O and 4 Zn–O"}, "atoms_within_3.5_Å_xyz": "H 0.00 0.00 0.00; In -1.13 1.30 0.57; Zn 1.14 -1.43 0.64; O 1.87 0.09 1.53; O -1.39 1.47 -1.68; O -1.70 -0.43 2.08; Zn 2.13 1.68 0.39; O 2.18 -1.67 -0.94; Zn -1.46 -2.25 1.25; O 0.65 2.98 0.62; Zn -0.80 0.32 -3.05; In -2.11 -2.24 -1.27; O 2.66 1.55 -1.46; O 0.33 -3.11 1.37", "H's_wavenumbers_cm⁻¹": [1440, 796, 587], "trapped_electrons'_Kohn–Sham_level_eV": {"r²SCAN": -0.53, "HSE06": -1.22, "DD-PBE0": -2.11, "HISS": -1.77, "HSE06, relaxed": -1.29}, "formation_energy_eV": {"r²SCAN": 3.91, "HSE06": 3.45, "DD-PBE0": 3.08, "HISS": 3.47, "HSE06, relaxed": 3.41}, "of_which_the_images'_correction_in_r²SCAN_eV": 0.06, "to_add_for_a_free_energy_eV": {"note": "Those two gases can't be in equilibrium together. In H₂, water sets a far lower potential for O, which wasn't calculated."}}], "level_(+1/−1)_from_the_conduction_edge_eV": {"r²SCAN": 0.52, "HSE06": 0.24, "DD-PBE0": -0.18, "HISS": -0.15, "HSE06, relaxed": 0.19}, "that_level_with_the_lower_forms_one_hop_away_eV": {"r²SCAN": 0.64, "HSE06": 0.39, "DD-PBE0": -0.04, "HISS": -0.04, "HSE06, relaxed": 0.35}, "stable_charge_at_the_conduction_edge,_before_any_hop": {"r²SCAN": "+1", "HSE06": "+1", "DD-PBE0": "−1", "HISS": "−1", "HSE06, relaxed": "+1"}, "those_methods_agree_on_it": false, "formation_energy_of_this_site's_vacancy_with_no_H,_before_any_settling_elsewhere,_by_charge_eV": {"+2": {"r²SCAN": 3.65, "HSE06": 4.01, "DD-PBE0": 4.94, "HISS": 5.29, "HSE06, relaxed": 4.07}, "0": {"r²SCAN": 2.88, "HSE06": 2.69, "DD-PBE0": 2.77, "HISS": 3.24, "HSE06, relaxed": 2.68}}, "energy_of_filling_it_from_H₂,_for_each_H,_with_electrons_at_the_conduction_edge_eV": {"from charge 0 to +1": {"r²SCAN": -0.01, "HSE06": 0.29, "DD-PBE0": 0.68, "HISS": 0.54, "HSE06, relaxed": 0.35}, "from charge +2 to +1": {"r²SCAN": -0.77, "HSE06": -1.04, "DD-PBE0": -1.5, "HISS": -1.52, "HSE06, relaxed": -1.04}}, "notes": ["At charge 0, in r²SCAN, the highest filled level lies over the conduction edge or within 0.6 eV of it, so in a larger cell the band may take its electrons."], "note_on_the_runs": "A run of rough relaxations has up to four, with the time of all and the steps of the longest.", "run_times": ["rough r²SCAN relaxations of a search, in our DFT code, 26 runs (162 atoms): 63 to 646 s each on 8 vCPUs (AMD EPYC).", "relaxations with a learned potential, and not DFT, 2 runs (162 atoms): 4 to 7 s each on one shared H100.", "rough r²SCAN relaxations of a search, in our DFT code, 33 runs (162 atoms): 127 to 2,078 s each on 4 vCPUs (AMD EPYC, Intel Xeon).", "r²SCAN relaxation and single point, in our DFT code, 5 runs (162 atoms): 160 to 518 s each on 8 vCPUs (AMD EPYC, Intel Xeon).", "single points in HSE06, DD-PBE0, HISS, with the search for lower states, in our DFT code, 2 runs (162 atoms): 40 to 50 s each on one H200.", "HSE06 relaxation and single point, in our DFT code, 2 runs (162 atoms): 21 to 24 s each on one H200.", "r²SCAN force constants by finite differences, in our DFT code, 3 runs (162 atoms): 173 to 333 s each on 8 vCPUs (AMD EPYC, Intel Xeon).", "single points in HSE06, DD-PBE0, HISS, with the search for lower states, in our DFT code, 2 runs (162 atoms): 46 to 87 s each on one H100.", "HSE06 relaxation and single point, in our DFT code, 2 runs (162 atoms): 42 to 53 s each on one H100.", "the molecule O₂ in each method, in our DFT code (2 atoms): 54 s on one H200.", "the molecule H₂ in each method, in our DFT code (2 atoms): 43 s on one H200.", "rough r²SCAN relaxations of a search, in our DFT code (162 atoms): 8 s on one H200.", "r²SCAN relaxation and single point, in our DFT code (162 atoms): 14 s on one H200.", "single points in r²SCAN, HSE06, DD-PBE0, HISS, with the search for lower states, in our DFT code (162 atoms): 114 s on one H200.", "single points in HSE06, with the search for lower states, in our DFT code (162 atoms): 39 s on one H200."]}